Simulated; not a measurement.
{"what": "One Ar atom of 25 eV hits bare TiN(100), after 8.4 exchanges per nm² of N for 3 F, along the normal, as an ion from a plasma would", "aimed_at": "a point 0.1 Å from the highest Ti atom", "series": "Other records change one of the energy, the projectile, the angle, the aim and the surface.", "method": "Born–Oppenheimer dynamics on r²SCAN forces from plane-wave PAW DFT in VASP, at a cutoff of 400 eV, with the PAW files Ti_sv_GW, N_GW_new, F_GW_new and Ar_GW, one k-point off Γ, Gaussian smearing of 0.2 eV and no dipole correction. Our script moved the atoms by velocity Verlet, with a varying time step. The slab was relaxed in r²SCAN, to forces of 0.03 eV/Å, and starts at rest, with no thermal or zero-point motion. The Ar arrives as a neutral atom with 25 eV far from the surface, and stands for an ion that has been neutralised on its way in. The atoms at the slab's back are on weak springs, with friction and a mass of at least 16 daltons, so that they take up the shock as a deep solid would. Atoms over 4.8 Å to the side of the first contact have a weaker friction, which takes up what would have spread sideways, unless the projectile has touched them or they're off their sites. Spin-polarised states are tried as atoms come loose. If a trial's state is lower, and the atom or group that gains the moment is loose, that gets the difference back as motion, having been pulled back by too high a state. Otherwise the difference is lost. Whatever comes clear of the slab is taken out of the cell, and its energy is corrected for the rest of its way by calculating it and the slab apart. The run ends 60 fs after the last atom had 1 eV or was on its way out, or at a limit of time or steps. It goes on for up to 510 fs after the hardest collision while a halogen, or a projectile heavier than He, is driven in and most of the energy is potential, since it may then rebound. If a bond has changed, an atom other than H is over 2 Å from its place, or the slab has gained or lost an atom, it's then relaxed with its back held, which is a sudden quench. But this flight was stopped early, at 123 fs, and wasn't relaxed, so its greatest and closest values are those up to then.", "surface": "The slab was cut from the bulk crystal, with 4 atomic layers. The lowest 2 are held at the bulk's places. The modified layer is the lowest of 17,645 structures that a search on learned potentials tried, of which r²SCAN+rVV10 in our DFT code relaxed and ranked the best. It needn't be the form that a plasma leaves. For this impact it was repeated sideways, to 2 times the area. The cell is Ti₆₄N₅₂F₃₆, over 143 Å², and 11.0 Å thick. Here only 32 atoms count as its back, and the rest are free. Before the impact, as judged by distance, 36 of the cell's 36 F atoms are already bonded to the host.", "known_errors": "This is one trajectory, and no yield or mean. The first collision changes smoothly with the aim and the energy, but what leaves and what damage stays can change wholly with a shift of a few tenths of an Å, as a real surface's vibrations would bring. The surface is undamaged, where one under a plasma is soon disordered. The electrons stay in their ground state, so an ion's neutralisation energy and any heating of the electrons are left out. Along the part of its path that lies no more than 1 Å outside the slab, Lindhard and Scharff's formula puts the projectile's loss to them at 1.7 eV (7% of its energy), which is only a rough guide for so slow an atom. The usual cells' sizes and frictions were tested with the learned potential NEP89 and a ZBL repulsion, on 780 impacts of Ar at 25 to 75 eV on 13 surfaces, against cells of about 800 to 1,500 atoms, which for the amorphous ones were wider but no deeper. The projectile's fate was the same in 97%, and the energy that it kept differed by a mean 0.4% of the impact's. Where either cell lost an atom off its top, both lost as many in about 70%. The counts of broken bonds differed by 28% of their mean. This sort of impact hasn't been checked against measurements.", "doubts": ["Some of these results are doubtful; see the notes after them."], "depths": "Depths count down from the host's top, which is the highest atom of its own elements in the slab at rest, outside any loose molecule, and are negative above that. Bonds are judged by distance.", "first_atoms_near_the_line_of_flight_in_r²SCAN": [{"atom": "F", "depth_Å": -1.3, "off_the_line_by_Å": 1.2, "bonded_to": "1 Ti", "its_shortest_bond_Å": 1.77, "Bader_charge_e": -0.63}, {"atom": "Ti", "depth_Å": 0.0, "off_the_line_by_Å": 0.1, "bonded_to": "5 F", "its_shortest_bond_Å": 1.77, "Bader_charge_e": 2.12}, {"atom": "F", "depth_Å": 0.11, "off_the_line_by_Å": 1.88, "bonded_to": "2 Ti", "its_shortest_bond_Å": 1.92, "Bader_charge_e": -0.72}, {"atom": "F", "depth_Å": 0.79, "off_the_line_by_Å": 1.85, "bonded_to": "2 Ti", "its_shortest_bond_Å": 2.0, "Bader_charge_e": -0.75}], "outcome_in_r²SCAN": "The Ar hasn't left by the end, when it's 2.5 Å above the host's top, with 5.9 eV of kinetic energy. It's going up, with 0.4 eV along the normal. Nothing leaves within 123 fs. The computing time ran out before the impact was over, so the slab wasn't relaxed.", "the_trajectory_in_r²SCAN": {"fs": 123, "steps": 71, "the_projectile's_greatest_depth_Å": -1.37, "its_closest_approaches_Å": {"F": 1.76, "Ti": 1.65}, "greatest_kinetic_energy_of_one_of_the_slab's_atoms_eV": {"Ti": {"in_the_trajectory": 7.57, "from_a_head-on_collision_of_two_free_atoms": 24.8}, "N": {"in_the_trajectory": 0.23, "from_a_head-on_collision_of_two_free_atoms": 19.22}, "F": {"in_the_trajectory": 6.94, "from_a_head-on_collision_of_two_free_atoms": 21.84}}, "where_the_energy_is_at_the_end_eV": {"the_motion_of_all_that_left": 0.0, "the_motion_of_all_that_stayed": 11.73, "potential_energy": 12.46, "taken_up_by_friction": 0.83, "lost_by_the_total's_error": -0.01}, "some_steps": {"columns": ["fs", "the projectile's depth, Å", "its kinetic energy, eV", "its nearest atom, Å", "the slab's kinetic energy, eV", "the potential energy, eV"], "rows": [[1.2, -4.32, 25.0, "F 3.25", 0.0, 0.0], [7.1, -3.67, 24.87, "F 2.66", 0.0, 0.11], [13.0, -3.02, 23.8, "F 2.12", 0.04, 1.15], [19.1, -2.4, 19.53, "F 1.77", 1.13, 4.34], [27.0, -1.73, 11.79, "Ti 1.78", 6.68, 6.47], [31.6, -1.48, 5.85, "Ti 1.65", 9.84, 9.35], [39.3, -1.37, 4.96, "Ti 2.04", 14.43, 5.56], [52.6, -1.48, 5.68, "F 2.47", 12.79, 6.5], [65.2, -1.65, 5.88, "F 2.81", 11.81, 7.29], [76.8, -1.82, 5.92, "F 3.25", 10.44, 8.62], [101.4, -2.19, 5.92, "F 3.51", 8.22, 10.59], [113.6, -2.36, 5.91, "F 3.42", 7.71, 10.81]]}}, "the_hardest_collision": {"about": "The step with the greatest force on the projectile, before anything had left. Its potential energy counts from the slab at rest and the projectile far away, and is a single point in each method on r²SCAN's structures. ", "fs": 31.6, "depth_Å": -1.48, "nearest_atom": "Ti", "distance_Å": 1.65, "r²SCAN_force_eV_per_Å": 33.5, "the_projectile's_kinetic_energy_eV": 5.85, "potential_energy_eV": {"r²SCAN": 9.37, "r²SCAN+rVV10": 9.21, "PBEsol": 8.75, "RPBE": 9.76}, "the_methods'_spread": "1.01 eV, which is 4% of the impact's energy"}, "starting_structure": {"about": "36 atoms at and beneath the first contact, relaxed in r²SCAN. All places are in Cartesian Å, with x and y from the aim, and z from the host's top. The line of flight crosses x = y = 0 at z = 0.00.", "cell": [[8.449, 8.449, 0.0], [-8.449, 8.449, 0.0], [0.0, 0.0, 25.0]], "atoms": ["F -0.31 1.16 1.30", "F -1.79 -0.93 0.48", "F 4.08 -0.39 0.32", "F -4.37 -0.38 0.32", "F -3.62 -3.33 0.30", "F 4.82 -3.33 0.30", "Ti -0.09 -0.03 0.00", "F 1.81 0.49 -0.11", "Ti -3.28 -1.80 -0.47", "Ti 5.17 -1.80 -0.47", "F 0.41 -1.80 -0.79", "Ti 3.27 0.38 -1.35", "Ti -5.18 0.38 -1.35", "F -5.18 2.35 -1.68", "F 3.45 -1.81 -1.69", "F 3.27 2.35 -1.68", "F -5.00 -1.81 -1.69", "F -3.15 0.05 -1.78", "F 5.30 0.05 -1.78", "F -1.85 -2.37 -1.78", "F 0.00 0.61 -1.85", "F 0.84 -4.20 -1.88", "F 0.84 4.25 -1.88", "Ti -0.12 -2.85 -2.47", "N 2.91 0.29 -3.45", "N 0.87 -1.76 -3.60", "Ti 0.88 0.25 -3.68", "Ti 2.97 2.31 -3.68", "Ti 2.88 -1.72 -3.71", "F -3.39 2.35 -3.75", "F 0.92 2.38 -3.76", "F -1.13 -3.82 -3.78", "Ti -3.49 0.31 -3.79", "F -3.44 -1.73 -3.84", "F -1.37 0.28 -3.89", "N 0.81 0.32 -5.70"]}, "notes_on_the_results": {"doubts": ["The run reached its limit of computing time at 123 fs, while an atom was still fast or loose or might rebound, so more might yet have happened."]}, "run_times": ["r²SCAN relaxation in VASP, 5 runs (152 atoms): 7,144 to 28,551 s each on 32 vCPUs (AMD EPYC, Intel Xeon).", "single points of a free atom or molecule in VASP, in several spin states (r²SCAN) (1 atoms): 32 s on 16 vCPUs (AMD EPYC).", "a leg of a r²SCAN trajectory in VASP, 5 runs (153 atoms): 12,343 to 30,082 s each on 32 vCPUs (AMD EPYC, Intel Xeon).", "single points in VASP (r²SCAN, r²SCAN+rVV10, PBEsol, RPBE), 2 runs (152 to 153 atoms): 4,206 to 10,028 s each on 32 vCPUs (AMD EPYC, Intel Xeon).", "single points of a free atom or molecule in VASP, in several spin states (r²SCAN, r²SCAN+rVV10, PBEsol, RPBE) (1 atoms): 54 s on 16 vCPUs (AMD EPYC).", "r²SCAN single point in VASP, with Bader's charges by critic2 (152 atoms): 3,831 s on 32 vCPUs (Intel Xeon)."]}